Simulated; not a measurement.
{"material": "amorphous B₅₅Ca₄₅ oxide", "nominal_atomic_percent": {"B": 24.18, "Ca": 19.78, "O": 56.04}, "how_its_cells_were_made": "The learned potential PET-MAD-S 1.6 cooled 6 melts of about 99 atoms (starting temperature 2300 to 3000 K) at 64 to 83 K/ps, with its pressure corrected to DFT's, to 45% of their starting temperature, and then to 300 K in a few ps. VASP, in r²SCAN+rVV10 without spin, then relaxed each glass's atoms and volume at 0 K. Springs kept the hot anions from pairing. So fast a quench leaves more disorder than a real glass has, and the composition may really crystallise or unmix.", "cell": "Number 6 of 6. One cell's values scatter about the glass's.", "atoms_in_the_cell": {"B": 24, "Ca": 20, "O": 56}, "structure": {"method": "A learned potential's quench, last relaxed in r²SCAN+rVV10 by our DFT code.", "cubic_cell_side_angstrom": 10.792, "positions_angstrom": {"B": [[5.84, 3.23, 8.16], [9.92, 0.7, 5.81], [9.32, 7.53, 3.74], [4.93, 3.81, 1.64], [7.62, 2.56, 4.01], [0.85, 8.28, 7.63], [3.69, 10.36, 4.79], [3.66, 3.48, 9.42], [6.81, 5.24, 0.98], [9.07, 0.92, 8.2], [3.36, 2.04, 2.2], [2.42, 10.67, 9.5], [8.9, 6.41, 0.14], [0.37, 9.66, 2.04], [0.5, 3.88, 6.73], [2.98, 8.4, 10.29], [9.01, 8.68, 1.33], [5.89, 9.93, 4.91], [6.93, 10.48, 0.7], [3.27, 4.22, 3.39], [1.14, 4.71, 4.34], [10.59, 4.72, 0.77], [4.07, 7.83, 4.6], [9.7, 7.37, 8.67]], "Ca": [[0.26, 2.19, 3.0], [1.62, 0.99, 7.17], [1.85, 6.2, 9.45], [7.86, 9.18, 6.62], [1.22, 6.83, 2.04], [0.83, 9.64, 4.7], [8.75, 4.74, 2.93], [8.02, 3.28, 6.51], [4.96, 2.08, 5.2], [9.99, 10.23, 10.05], [3.48, 5.01, 6.61], [6.61, 8.12, 2.34], [4.6, 1.06, 10.6], [3.61, 9.45, 1.96], [0.76, 2.74, 9.89], [7.98, 2.83, 10.51], [3.7, 9.05, 7.23], [8.44, 0.03, 3.37], [5.65, 5.58, 4.12], [10.17, 6.31, 5.95]], "O": [[7.16, 1.54, 4.79], [9.63, 6.45, 9.68], [6.88, 0.92, 0.16], [6.78, 5.9, 2.14], [1.36, 4.52, 5.71], [6.93, 9.37, 4.3], [7.15, 3.15, 8.48], [9.4, 1.42, 6.9], [5.79, 9.78, 1.01], [1.16, 3.15, 7.63], [10.63, 0.02, 2.5], [2.19, 5.23, 3.58], [2.77, 7.56, 0.54], [8.46, 6.66, 4.34], [4.2, 4.72, 2.32], [10.65, 7.56, 4.08], [8.62, 2.37, 3.09], [5.99, 4.11, 0.81], [10.0, 4.24, 6.72], [1.49, 9.11, 2.56], [7.79, 5.38, 0.04], [8.24, 9.98, 1.08], [4.27, 7.01, 5.65], [4.87, 10.58, 4.09], [1.18, 0.43, 9.5], [9.51, 1.63, 9.28], [1.18, 7.01, 7.25], [8.38, 7.69, 0.53], [2.95, 2.74, 10.29], [5.42, 3.55, 6.89], [8.96, 7.39, 7.55], [3.33, 4.66, 8.83], [4.03, 4.02, 4.58], [3.36, 0.15, 8.56], [9.44, 10.28, 5.42], [10.45, 8.87, 1.07], [9.85, 5.88, 1.21], [8.84, 8.44, 2.78], [10.03, 3.48, 0.88], [3.0, 0.82, 1.87], [3.23, 7.97, 9.05], [10.76, 4.41, 3.78], [1.04, 4.94, 0.32], [3.23, 9.02, 4.84], [4.92, 2.89, 9.14], [7.16, 3.84, 4.31], [1.27, 9.42, 7.02], [5.64, 9.89, 6.24], [0.23, 1.22, 5.19], [3.05, 0.53, 5.43], [4.59, 7.69, 3.37], [2.81, 9.8, 10.56], [10.77, 8.34, 8.78], [2.61, 2.95, 2.93], [8.55, 10.47, 8.31], [4.67, 2.46, 1.81]]}}, "density": {"method": "The volume that VASP's r²SCAN+rVV10 gave after the learned potential's quench.", "known_error": "It was 4% from the measured density (root mean square) in 45 oxide glasses and dense films.", "g_per_cm3": 2.59}, "thermal_conductivity": {"method": "Calculated by the harmonic theory of Allen and Feldman, in r²SCAN+rVV10 without spin, by our plane-wave PAW DFT code. That relaxed the cell's atoms again at its volume, to 0.003 eV/Å, and found its force constants by perturbation theory, at 500 eV and Γ. They were interpolated to 4×4×4 wavevectors, with the long-ranged forces of the Born charges. A mode's diffusivity sums its couplings to the others by the heat flux, and we gave that sum's delta function a Gaussian's standard deviation of 1.3 meV, which is four spacings of the lower half of the modes. The modes have Bose–Einstein statistics, and the structure is frozen at every temperature. Anharmonicity, the long free paths of sound waves, any electrons' heat and a film's interfaces are left out.", "known_error": "It usually reads low, and it failed its check on films. For about 55 bulk oxide glasses at room temperature, it gave a median 0.8 of the measured value, and 0.65 to 1.1 for eight in ten. About a quarter of those were measured as diffusivities, which we multiplied by our own heat capacities. For 19 oxide and nitride films the median was 0.8 too, but that range was 0.5 to 1.6, and it predicted the changes between one laboratory's films no better than assuming none. In–Zn and In–Ga–Zn oxides read 0.45 to 0.75, and no oxide of Hf or Zr could be checked. Other temperatures are nearly unchecked, and the cold values can be much lower still, as Si₃N₄'s was at 100 K.", "at_300_k_w_per_m_k": 0.711, "along_x_y_and_z_at_300_k_w_per_m_k": [0.685, 0.754, 0.693], "by_temperature_w_per_m_k": {"100 K": 0.431, "150 K": 0.562, "200 K": 0.635, "250 K": 0.68, "300 K": 0.711, "400 K": 0.751, "500 K": 0.778, "600 K": 0.796}}, "dielectric_response": {"method": "Perturbation theory in r²SCAN+rVV10 by our DFT code, on a shifted 2×2×2 mesh, with the ions' part from the harmonic modes at Γ. One soft mode can dominate that part in a cell.", "known_error": "These weren't themselves checked against measurements. In 356 oxide cells both constants were a median 2% above those of a method in VASP, whose static constant erred by about 25% against measured oxides. That one was 1.6 to 1.8 times too high for five of nine films with much La or Zr, and only 0.4 to 0.6 of the four highest measured constants, those of Nb₂O₅, SrTa₂O₆, LaLuO₃ and a bismuth borate.", "electronic_dielectric_constant": 2.64, "static_dielectric_constant": 7.17, "mean_born_charges_e": {"B": 2.05, "Ca": 2.34, "O": -1.71}}, "run_times": ["r²SCAN+rVV10 relaxation, perturbation theory with a field and Allen–Feldman sums in our DFT code (100 atoms): 394 s on 16 vCPUs (AMD EPYC)."]}